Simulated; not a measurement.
{"formula": "LaRhIn2", "space_group": "Cmcm", "property": "surface energy and work function", "of": {"face": "(1 1 2)", "termination": "In, with Rh at 0.14 Å beneath it as cut"}, "method": {"name": "r²SCAN on a slab", "program": "dft", "known_error": "In our r²SCAN tests, work functions were 0.2 eV too low on average and up to 0.7 (37 faces of 16 crystals), and five elements' mean surface energies within 21% of measurement; compounds' are untested."}, "notes": ["The surface stress is rough: in our test on one face of a metal, it went from 0.8 to 1.9 N/m with the mesh and the thickness.", "The cut breaks 15.5 La–In (3.35 to 3.52 Å), 9.3 Rh–In (2.83 to 2.84 Å), 6.2 In–In (3.15 to 3.21 Å) and 3.1 La–Rh (3.34 Å) bonds per nm², for the two new faces together.", "The slab is bare and stoichiometric. A learned potential (PET-OMat) chose its cut and starting positions, from which r²SCAN relaxed it. A reconstruction may have been missed, and no other thickness was tried."], "structure": {"cell": {"a": 4.577, "b": 10.157, "c": 7.994}, "sites": [["La", "4c", 0, 0.0599, 0.25], ["Rh", "4c", 0, 0.7992, 0.25], ["In", "8f", 0, 0.3493, 0.0495]], "relaxed_in": "r²SCAN", "starting_structure": "a measured one from the Crystallography Open Database", "slab": {"atoms": 32, "thickness_A": 11.5, "surface_cell": {"a": 5.57, "b": 11.7, "gamma": 98.9}}}, "values": {"surface_energy_J_per_m2": 0.87, "work_function_eV": 3.74, "tensile_surface_stress_averaged_over_directions_N_per_m": 1.5, "outer_atoms_move_out_from_slab_middle_A": {"In": 0.06}}, "ground_state": {"method": "r²SCAN", "program": "dft", "energy_above_hull_meV_per_atom": 0, "magnetic_order": "none"}, "run_times": {"this_property": ["The learned potential PET-OMat, first guess at the structure, which DFT may not use (8 atoms): 8 s on 4 vCPUs (Intel Xeon).", "The learned potential PET-OMat, screening and relaxations of candidate slabs, 3 runs (at most 112 atoms): from 20 s (1 face) to 1.9 min (12 faces) on 16 vCPUs (Intel Xeon), summing to 2.7 min.", "r²SCAN relaxation in a fixed cell, 3 runs (cell with vacuum): from 22 s (16 atoms, 64 k-points, 5 steps) to 77 s (32 atoms, 28 k-points, 6 steps) on 16 vCPUs (AMD EPYC), summing to 2.4 min.", "r²SCAN single point, 6 runs: from 17 s (8 atoms, 1,296 k-points) to 54 s (32 atoms, 50 k-points, cell with vacuum) on 16 vCPUs (AMD EPYC), summing to 3.0 min.", "Together these used 2.2 vCPU-hours.", "These runs were for 3 cuts of its faces together."]}}